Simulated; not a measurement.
{"formula": "Rb6GeCl8", "space_group": "R-3", "property": "band gap", "method": {"name": "HSE06, without phonons or spin–orbit coupling, but for the values that name the coupling", "program": "dft"}, "notes": ["Coordinates of k are in the reciprocal axes of the conventional cell."], "values": {"band_gap_eV": 5.03, "gap_type": "indirect", "valence_top_at": "zone-boundary point k = (0, 0, 1.5)", "conduction_bottom_at": "zone-boundary point k = (0.5, 0, 0.5)", "least_direct_gap_eV": 5.11, "least_direct_gap_at": "zone-boundary point k = (0.5, 0, 0.5)", "band_gap_with_spin_orbit_eV": 4.99}, "structure": {"cell": {"a": 9.401, "c": 18.798}, "sites": [["Rb", "18f", 0.0182, 0.4065, 0.9187], ["Ge", "3a", 0, 0, 0], ["Cl", "6c", 0, 0, 0.3448], ["Cl", "18f", 0.0087, 0.2409, 0.0817]], "relaxed_in": "r²SCAN+rVV10", "starting_structure": "a calculated one from the Alexandria database"}, "ground_state": {"method": "r²SCAN+rVV10", "program": "dft", "energy_above_hull_meV_per_atom": 39, "band_gap_eV": 4.36, "magnetic_order": "none"}, "notes_on_the_results": {"notes": ["The gap with spin–orbit coupling is HSE06's, less the 0.04 eV that the coupling takes from the gap in r²SCAN on this structure."], "on_the_method": {"known_error": "In our tests on ten ionic halides to which it gave 4 to 6 eV, HSE06 was 1.1 to 2.6 eV narrower than the measured band gap."}}, "run_times": {"this_property": ["HSE06 single point with band energies (15 atoms, 16 k-points, bands at 4 k-points): 14 s on 16 vCPUs (AMD EPYC).", "r²SCAN single point, 2 runs (15 atoms): 13 s (3×3×3 k-mesh) and 23 s (80 k-points) on 4 vCPUs (Intel Xeon).", "r²SCAN single point with band energies, 2 runs (15 atoms, 3×3×3 k-mesh): 8 s (bands at 44 k-points) and 8 s (bands at 34 k-points) on 16 vCPUs (Intel Xeon).", "r²SCAN+SOC single point with band energies (15 atoms, 3×3×3 k-mesh, with a search for the band edges over many further k-points): 19 s on 16 vCPUs (Intel Xeon).", "Together these used 15 vCPU-minutes.", "Of these, the runs added for a study of the band edges with spin–orbit coupling (methods run: r²SCAN, r²SCAN+SOC) used 12 vCPU-minutes.", "A calculation may also rest on runs that weren't added for it."]}}